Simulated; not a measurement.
{"formula": "MgRuO4", "space_group": "P2/c", "property": "altermagnetism and spin splitting", "method": {"name": "r²SCAN", "program": "dft", "known_error": "Its classing of a given order agreed with a second analysis for all 137 antiferromagnets in our tests, so it is as sure as the calculated order and structure."}, "notes": ["These values belong to the calculated collinear order, which may well not be the real one, and another order would have others.", "In the calculated order, spins are opposed in half of the Ru–Ru pairs at 3.09 Å. The real crystal's pattern can be another.", "The remaining notes are on the crystal's structure and ground state.", "r²SCAN can choose the wrong magnetic order, or give one to a crystal that really has none."], "caution": "The crystal's structure or ground state is in some doubt; see the notes after the results.", "values": {"is_altermagnet": false, "largest_spin_moment_within_a_sphere_μB": 0.82}, "structure": {"cell": {"a": 4.637, "b": 5.501, "c": 5.048, "beta": 92.88}, "sites": [["Mg", "2e", 0, 0.1655, 0.25], ["Ru", "2f", 0.5, 0.6622, 0.25], ["O", "4g", 0.236, 0.1328, 0.6066], ["O", "4g", 0.288, 0.3834, 0.0701]], "relaxed_in": "r²SCAN", "starting_structure": "a calculated one from the Open Quantum Materials Database"}, "ground_state": {"method": "r²SCAN", "program": "dft", "energy_above_hull_meV_per_atom": 43, "magnetic_order": "antiferromagnetic"}, "notes_on_the_results": {"notes": ["It isn't an altermagnet, since a translation takes one spin's atoms to the other's, which makes the two spins' bands the same at every k-point. None of the orders that were searched is one.", "The remaining notes are on the crystal's structure and ground state.", "In its magnetic order, a distortion shifts atoms by up to 0.07 Å, which is averaged out in the structure that is given.", "Without a U, the gap in r²SCAN of a compound with moments on an open d shell can be several times too narrow.", "The ground state leaves out spin–orbit coupling, which is strong on Ru, and can change or remove the moments, and with them the order and any gap."]}}